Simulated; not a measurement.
{"formula": "OsO(PO4)", "space_group": "C2/c", "property": "a calculation that gave no result", "of": {"calculation": "magnetocrystalline anisotropy", "settings": {"functional": "r2SCAN", "self-consistent": false}}, "method": {"name": "magnetocrystalline anisotropy, for the crystal as relaxed in r²SCAN", "program": "dft"}, "notes": ["The remaining notes are on the crystal's structure and ground state.", "With spin–orbit coupling a gap in r²SCAN is usually too narrow, so it needn't be nearer the real one than the gap without.", "The magnetic orders were compared without spin–orbit coupling, which is strong on Os, and can change which is lowest.", "r²SCAN can choose the wrong magnetic order, or give one to a crystal that really has none."], "caution": "The crystal's structure or ground state is in some doubt; see the notes after the results.", "structure": {"cell": {"a": 6.697, "b": 8.058, "c": 7.122, "beta": 116.26}, "sites": [["Os", "4a", 0, 0, 0], ["P", "4e", 0, 0.329, 0.25], ["O", "4e", 0, 0.9328, 0.25], ["O", "8f", 0.0912, 0.2228, 0.1254], ["O", "8f", 0.1851, 0.4411, 0.4032]], "relaxed_in": "r²SCAN", "starting_structure": "a calculated one from the Open Quantum Materials Database"}, "ground_state": {"method": "r²SCAN", "program": "dft", "energy_above_hull_meV_per_atom": 0, "magnetic_order": "antiferromagnetic"}, "notes_on_the_results": {"notes": ["The anisotropy is not settled, since second variation couldn't be solved, and self-consistent runs alone aren't made for an order of so low a symmetry. The finest k-mesh has 48 points, with a smearing of 0.05 eV.", "The remaining notes are on the crystal's structure and ground state.", "Without a U, the gap in r²SCAN of a compound with moments on an open d shell can be several times too narrow."]}, "run_times": {"this_calculation": ["r²SCAN single point with force-theorem magnetic anisotropy, stopped by an error (28 atoms, 48 k-points, spin-polarised): 47 s on 16 vCPUs (Intel Xeon).", "r²SCAN single point (28 atoms, 48 k-points, spin-polarised): 27 s on 16 vCPUs (Intel Xeon).", "pymatgen, Ewald sums of magnetic dipoles: 2 s on 4 vCPUs (AMD EPYC).", "Together these used 20 vCPU-minutes."]}}